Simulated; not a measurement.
{"fragment": "C2H4", "formula": "C2H4", "face": "TaSi₂(10-12)", "about": "Part of a network of reactions for the thermal atomic layer deposition of TaSi2 on itself. The slab was cut from the crystal at rev-vdW-DF2's lattice (a = 4.800, c = 6.586 Å), and is 7.6 Å thick, with its lowest 52% of atoms held and Si outermost. In rev-vdW-DF2 it had the lowest surface energy of 24 endings of 6 low-index faces that aren't polar, each in its smallest cell, at chemical potentials midway between those of the film's equilibria with its two neighbouring solids. In rev-vdW-DF2's tests of this slab with Cl, CO and an adatom, a finer k-mesh than the energies' moved an energy of adsorption by up to 0.009 eV (0.6%), a wider cell (where the site was the same) by 0.01 eV (0.7%), and more held layers by 0.06 eV (3.8%), where the percentages are of those energies' mean size.", "method": "Plane-wave PAW DFT. rev-vdW-DF2 made the structures and vibrations, from starts that learned potentials proposed, and r²SCAN+rVV10, optB88-vdW and RPBE are single points on those structures. optB88-vdW is close kin to rev-vdW-DF2, so their agreement shows little, and RPBE has no dispersion, so it binds large fragments too weakly. A star marks what is adsorbed. Each fragment is alone in its cell on a clean face, where a film that grows is crowded and rough. Energies are electronic, with no zero-point energy unless they say so. The slab is Ta27Si60, with its lowest 45 atoms held, in a cell of 1.53 nm² by 22.5 Å, with a dipole correction. Its k-mesh is 2×2 shifted for structures and 3×3 shifted for energies, which are extrapolated from a Gaussian smearing of 0.2 eV. Each energy had a search for lower electronic states. rev-vdW-DF2's also tested for a magnet, and the other methods have spin only where it found one. Free molecules and solids were relaxed in rev-vdW-DF2 too, in cells and meshes of their own, and each method has one cutoff for them and the slab. Atoms count as bonded within 1.22 times the sum of their covalent radii plus 0.1 Å, and hollows of different stacking aren't told apart. Wavenumbers are with the slab held still, so by the reduced mass the stretch of a bond to one of its atoms is too low, by up to about half where that atom is much the lighter.", "search": "The learned potential PET-MAD relaxed 40 starts, which were made by docking it at random sites. It then tried 16 changes to the lowest. Another learned potential relaxed 96 more starts. DFT relaxed 5 of the proposed structures.", "known_errors": ["Against 9 binding energies of H, O and small molecules on Ru, Rh and Ir, derived from measurements, the mean absolute error was 0.33 eV (29% of the mean size) in rev-vdW-DF2, 0.49 (43%) in r²SCAN+rVV10, 0.33 (29%) in optB88-vdW and 0.29 (25%) in RPBE. In rev-vdW-DF2, all of them were too strong. RPBE's error is mostly that of NH₃ and two alkanes, which it binds too weakly or not at all. In rev-vdW-DF2, 7 differences between them of over 0.2 eV (0.61 on average) were 25% off, and 100% had the right sign. So rev-vdW-DF2 missed our pass mark (0.2 eV and 25%, with differences under 50% off and 85% right in sign). Trends between faces are barely tested. No measured case had a halogen, a precursor or a large ligand, or was on Mo or a compound.", "A random 75 early fragments were searched again, about three times as hard and from another seed. In rev-vdW-DF2 that found a state over 0.1 eV lower (3% of a mean formation energy) in 6 of them, by at most 0.8 eV. The larger ones among them had had about 50 to 65 starts on PET-MAD, where later ones have 112."], "adsorption_energy_eV": {"reaction": "C2H4(g) → C2H4*", "rev-vdW-DF2": -1.06, "r²SCAN+rVV10": -1.29, "optB88-vdW": -1.0, "RPBE": -0.36, "range": "0.93 eV, 100% of their mean size (0.29 eV without RPBE)", "signs": "agree"}, "formation_energy_eV": {"reaction": "2 CH4(g) → C2H4* + 2 H2(g)", "rev-vdW-DF2": 1.3, "r²SCAN+rVV10": 1.33, "optB88-vdW": 1.31, "RPBE": 2.06, "range": "0.76 eV, 51% of their mean size (0.03 eV without RPBE)", "signs": "agree"}, "desorption": {"about": "Whole, by detailed balance with an ideal gas, assuming that every collision sticks with no barrier, on 15 sites a nm². It may react sooner. The adsorbate's atoms vibrate harmonically on a rigid slab, with imaginary modes and those under 50 cm⁻¹ raised to that, which understates the entropy of what is loosely bound.", "°C": [200, 300, 400], "rev-vdW-DF2_zero_point_change_on_adsorbing_eV": 0.04, "free_energy_of_adsorption_at_10_Pa_eV": {"rev-vdW-DF2": [0.21, 0.47, 0.73], "r²SCAN+rVV10": [-0.02, 0.25, 0.51], "optB88-vdW": [0.27, 0.53, 0.79]}, "log10_rate_constant_per_s": {"rev-vdW-DF2": [6.4, 8.3, 9.6], "r²SCAN+rVV10": [4.0, 6.3, 7.9], "optB88-vdW": [7.1, 8.8, 10.0], "range": [3.1, 2.5, 2.1]}, "unbound_at_this_structure_or_too_weakly_bound_for_a_rate_in": ["RPBE"]}, "in_rev-vdW-DF2": {"bonded": "C to 1 Si; C to 1 Si and 1 Ta; H to 1 Ta", "bonds_to_the_slab_Å": {"C1–Si(s)": [1.95], "C4–Si(s)": [1.94], "C4–Ta(s)": [2.75], "H5–Ta(s)": [2.21]}, "own_bonds_Å": {"C1–H2": 1.1, "C1–H3": 1.1, "C1–C4": 1.54, "C4–H5": 1.14, "C4–H6": 1.11}, "bader_charge_e": -1.23, "bader_charges_e": {"C1": -0.58, "H2": 0.02, "H3": 0.01, "C4": -0.67, "H5": -0.06, "H6": 0.05}, "work_function_eV": {"clean": 4.94, "with_it": 4.59}, "d_band_centre_of_the_bonded_atoms_when_clean_eV": 0.61, "largest_move_of_a_slab_atom_Å": 0.11, "wavenumbers_cm-1": "132 234 273 468 509 662 735 931 958 1009 1150 1171 1388 1431 2509 2902 2930 2998", "poses_and_their_eV_above_it_on_the_structures_mesh": [["C to 1 Si; C to 1 Si and 1 Ta; H to 1 Ta", 0.0], ["C to 1 Si and 1 Ta; H to 1 Ta; C to 1 Si", 0.0], ["C to 1 Si (×2); H to 1 Ta", 0.01], ["C to 1 Si; C to 1 Si and 1 Ta; H to 1 Ta", 0.08], ["C to 1 Si; C to 1 Ta", 0.3]], "structure_Å": "C1 0.00 0.00 1.57; H2 -0.26 -0.69 2.39; H3 0.78 0.68 1.93; C4 -1.25 0.75 1.07; H5 -2.06 -0.02 0.84; H6 -1.78 1.33 1.86; Si(s) 0.55 -1.07 0.03; Ta(s) -1.76 -0.60 -1.27; Si(s) -0.85 1.95 -0.40"}, "run_times": ["a search for a fragment's poses with the learned potential PET-MAD (93 atoms): 172 s on 16 vCPUs (AMD EPYC).", "relaxations with a learned potential, and not DFT (93 atoms): 8 s on one shared H100.", "rev-vdW-DF2 relaxation of a slab, 6 runs (87 to 93 atoms): 36 to 189 s each on 16 vCPUs (AMD EPYC).", "rev-vdW-DF2 single point on a slab, with a search for lower electronic states, 4 runs (87 to 93 atoms): 24 to 490 s each on 16 vCPUs (AMD EPYC, Intel Xeon).", "r²SCAN+rVV10 single point on a slab, with a search for lower electronic states, 2 runs (87 to 93 atoms): 109 to 153 s each on 16 vCPUs (AMD EPYC).", "optB88-vdW single point on a slab, with a search for lower electronic states, 2 runs (87 to 93 atoms): 45 to 71 s each on 16 vCPUs (AMD EPYC).", "RPBE single point on a slab, with a search for lower electronic states, 2 runs (87 to 93 atoms): 39 to 46 s each on 16 vCPUs (AMD EPYC).", "rev-vdW-DF2 force constants of an adsorbate by finite differences in the DFT code (93 atoms): 687 s on 16 vCPUs (AMD EPYC)."]}